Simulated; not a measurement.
{"series": "O replaced by 2 X (5.5 per nm², or 7/9 for each (1×1) cell of the unreconstructed face), on a rearranged form of bare anatase TiO₂(001)", "what_changes": "the halogen X", "about": "These values are gathered from the members' own records, and the series may have further members that aren't given here. A pair of members is compared in the methods that have both. The methods disagree on it if two put it in opposite orders, each by more than any stated margin, and it's otherwise too close to tell if one is within that margin. Signs are counted likewise. A percentage is null where the mean size is within the margin. Agreement between methods doesn't show that they're right.", "quantities": [{"quantity": "the mean energy of O(surface) + 2 HX(g) → 2 X(surface) + H₂O(g), in eV", "methods_and_checks": ["r²SCAN+rVV10, on the lowest structures that a search on learned potentials and DFT's relaxations found. A mean or a change counts from the starting surface. RPBE, rev-vdW-DF2 and HSE06 are single points on the r²SCAN+rVV10 structures and lattice, and of those only rev-vdW-DF2 has dispersion. The cell keeps the untreated lattice, so a modified layer can be strained. Energies have no zero-point, thermal or spin–orbit terms, and none is a barrier. These values haven't been checked against measurements. The starting surface is a rearranged form, which a search with nothing added found below the surface as it was first made."], "members": [{"member": "F", "note": "Back bonds broken in the cell, besides those of the atoms that were exchanged: 0. Added atoms that lie beneath a neighbour: 1. Atoms other than H, N, O, S and halogens that lie over 1.2 Å from the starting places that they best match: 2 Ti (up to 2.4 Å). New bonds among the surface's own atoms: 4 Ti–O.", "r²SCAN+rVV10": -1.96, "RPBE": -1.2, "rev-vdW-DF2": -1.66, "HSE06": -1.62}, {"member": "Cl", "note": "Back bonds broken in the cell, besides those of the atoms that were exchanged: 1. Added atoms that lie beneath a neighbour: 3. Atoms other than H, N, O, S and halogens that lie over 1.2 Å from the starting places that they best match: 3 Ti (up to 5.8 Å; 2 lifted by over 1.5 Å, and at most 3.5). New bonds among the surface's own atoms: 1 Ti–O.", "r²SCAN+rVV10": -1.05, "RPBE": -0.6, "rev-vdW-DF2": -0.93, "HSE06": -0.85}, {"member": "Br", "note": "Back bonds broken in the cell, besides those of the atoms that were exchanged: 1. Added atoms that lie beneath a neighbour: 1. Atoms other than H, N, O, S and halogens that lie over 1.2 Å from the starting places that they best match: 3 Ti (up to 6.8 Å; 3 lifted by over 1.5 Å, and at most 4.0). New bonds among the surface's own atoms: 1 Ti–O.", "r²SCAN+rVV10": -1.12, "RPBE": -0.65, "rev-vdW-DF2": -0.99, "HSE06": -0.9}], "agreement": {"margin": 0.03, "all methods": {"on_each_member's_sign": {"agree": 3, "disagree": 0}, "on_each_pair's_order": {"agree": 3, "disagree": 0}}, "RPBE against r²SCAN+rVV10": {"on_each_member's_sign": {"agree": 3, "disagree": 0}, "on_each_pair's_order": {"agree": 3, "disagree": 0}, "mean_difference": 0.56, "mean_absolute_difference_as_percent_of_the_mean_size": 40.7, "mean_absolute_difference_in_changes_between_members_as_percent_of_their_mean_size": 34.1}, "rev-vdW-DF2 against r²SCAN+rVV10": {"on_each_member's_sign": {"agree": 3, "disagree": 0}, "on_each_pair's_order": {"agree": 3, "disagree": 0}, "mean_difference": 0.183, "mean_absolute_difference_as_percent_of_the_mean_size": 13.3, "mean_absolute_difference_in_changes_between_members_as_percent_of_their_mean_size": 19.8}, "HSE06 against r²SCAN+rVV10": {"on_each_member's_sign": {"agree": 3, "disagree": 0}, "on_each_pair's_order": {"agree": 3, "disagree": 0}, "mean_difference": 0.253, "mean_absolute_difference_as_percent_of_the_mean_size": 18.4, "mean_absolute_difference_in_changes_between_members_as_percent_of_their_mean_size": 15.4}}}, {"quantity": "the rise of the vacuum level over the slab's inside, in eV", "methods_and_checks": ["r²SCAN+rVV10, on the lowest structures that a search on learned potentials and DFT's relaxations found. A mean or a change counts from the starting surface. RPBE, rev-vdW-DF2 and HSE06 are single points on the r²SCAN+rVV10 structures and lattice, and of those only rev-vdW-DF2 has dispersion. The cell keeps the untreated lattice, so a modified layer can be strained. Energies have no zero-point, thermal or spin–orbit terms, and none is a barrier. These values haven't been checked against measurements. The starting surface is a rearranged form, which a search with nothing added found below the surface as it was first made. A rebuilt layer's shift of levels depends on the structure that its search ended in, which all the methods share. In 76 such layers a second search moved it by a mean 22% (0.24 eV) in r²SCAN+rVV10, and by up to 2 eV, with a change of sign. It moved 78 plain overlayers' shifts by a mean 4%, and seven of those by 0.05 to 0.5 eV."], "members": [{"member": "F", "r²SCAN+rVV10": 1.48, "RPBE": 1.42, "rev-vdW-DF2": 1.39, "HSE06": 1.59}, {"member": "Cl", "r²SCAN+rVV10": 1.47, "RPBE": 1.45, "rev-vdW-DF2": 1.31, "HSE06": 1.55}, {"member": "Br", "r²SCAN+rVV10": 1.32, "RPBE": 1.27, "rev-vdW-DF2": 1.12, "HSE06": 1.4}], "agreement": {"margin": 0.03, "all methods": {"on_each_member's_sign": {"agree": 3, "disagree": 0}, "on_each_pair's_order": {"agree": 2, "disagree": 0, "too_close_to_tell": 1}}, "RPBE against r²SCAN+rVV10": {"on_each_member's_sign": {"agree": 3, "disagree": 0}, "on_each_pair's_order": {"agree": 2, "disagree": 0, "too_close_to_tell": 1}, "mean_difference": -0.0433, "mean_absolute_difference_as_percent_of_the_mean_size": 3.0, "mean_absolute_difference_in_changes_between_members_as_percent_of_their_mean_size": 25.0}, "rev-vdW-DF2 against r²SCAN+rVV10": {"on_each_member's_sign": {"agree": 3, "disagree": 0}, "on_each_pair's_order": {"agree": 2, "disagree": 0, "too_close_to_tell": 1}, "mean_difference": -0.15, "mean_absolute_difference_as_percent_of_the_mean_size": 10.5, "mean_absolute_difference_in_changes_between_members_as_percent_of_their_mean_size": 68.7}, "HSE06 against r²SCAN+rVV10": {"on_each_member's_sign": {"agree": 3, "disagree": 0}, "on_each_pair's_order": {"agree": 2, "disagree": 0, "too_close_to_tell": 1}, "mean_difference": 0.09, "mean_absolute_difference_as_percent_of_the_mean_size": 6.3, "mean_absolute_difference_in_changes_between_members_as_percent_of_their_mean_size": 18.8}}}, {"quantity": "the energy to take off TiX₄(g), in eV", "methods_and_checks": ["r²SCAN+rVV10. Each value is one local removal from the lowest structure that a search found, with ligands from within 5 Å. What stays behind was only relaxed, so a value is an upper bound, and can jump by several eV between members with the atom that was within reach and how well its hole heals. All the methods share those structures, so their agreement doesn't make such a jump a trend in etching. None has been checked against a measurement. RPBE, rev-vdW-DF2 and HSE06 are single points on the r²SCAN+rVV10 structures and lattice, and of those only rev-vdW-DF2 has dispersion. The cell keeps the untreated lattice, so a modified layer can be strained. Energies have no zero-point, thermal or spin–orbit terms, and none is a barrier."], "members": [{"member": "F", "note": "Bonds cut: 2 Ti–O and 4 Ti–F. It had 4 of its 4 ligands already.", "r²SCAN+rVV10": 3.89, "RPBE": 0.89, "rev-vdW-DF2": 2.99, "HSE06": 2.62}, {"member": "Cl", "note": "Bonds cut: 1 Ti–O and 1 Ti–Cl. It had 3 of its 4 ligands, and took 1 from other atoms.", "r²SCAN+rVV10": 0.79, "RPBE": -0.11, "rev-vdW-DF2": 0.69, "HSE06": 0.23}, {"member": "Br", "note": "Bonds cut: 1 Ti–O and 1 Ti–Br. It had 3 of its 4 ligands, and took 1 from other atoms. With the rest in its lowest known form it would be 0.72 eV in r²SCAN+rVV10.", "r²SCAN+rVV10": 0.87, "RPBE": -0.38, "rev-vdW-DF2": 0.75, "HSE06": 0.14}], "agreement": {"margin": 0.03, "all methods": {"on_each_member's_sign": {"agree": 1, "disagree": 2}, "on_each_pair's_order": {"agree": 2, "disagree": 1}}, "RPBE against r²SCAN+rVV10": {"on_each_member's_sign": {"agree": 1, "disagree": 2}, "on_each_pair's_order": {"agree": 2, "disagree": 1}, "mean_difference": -1.72, "mean_absolute_difference_as_percent_of_the_mean_size": 92.8, "mean_absolute_difference_in_changes_between_members_as_percent_of_their_mean_size": 67.7}, "rev-vdW-DF2 against r²SCAN+rVV10": {"on_each_member's_sign": {"agree": 3, "disagree": 0}, "on_each_pair's_order": {"agree": 3, "disagree": 0}, "mean_difference": -0.373, "mean_absolute_difference_as_percent_of_the_mean_size": 20.2, "mean_absolute_difference_in_changes_between_members_as_percent_of_their_mean_size": 25.8}, "HSE06 against r²SCAN+rVV10": {"on_each_member's_sign": {"agree": 3, "disagree": 0}, "on_each_pair's_order": {"agree": 2, "disagree": 1}, "mean_difference": -0.853, "mean_absolute_difference_as_percent_of_the_mean_size": 46.1, "mean_absolute_difference_in_changes_between_members_as_percent_of_their_mean_size": 22.9}}}]}